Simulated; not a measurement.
{"formula": "Zr2NiPdCu2In2", "space_group": "P-4m2", "property": "surface energy and work function", "of": {"face": "(1 0 1)", "terminations": ["half a plane of In, with NiPd at 0.90 Å beneath it as cut", "half a plane of In, with 2 Cu at 0.90 Å beneath it as cut"]}, "method": {"name": "r²SCAN on a slab", "program": "dft", "known_error": "In our r²SCAN tests, work functions were 0.2 eV too low on average and up to 0.7 (37 faces of 16 crystals), and five elements' mean surface energies within 21% of measurement; compounds' are untested."}, "notes": ["The slab has no spin, so any moment that Ni would take up at the face is left out.", "The surface stress is rough: in our test on one face of a metal, it went from 0.8 to 1.9 N/m with the mesh and the thickness.", "The cut leaves half of one plane on each side, and a face that ends in a whole plane can have very different values.", "The slab's two sides differ, so its energy and stress are their means, and any pair of numbers is in the order of the terminations.", "The slab is bare and stoichiometric. A learned potential (PET-OMat) chose its cut and starting positions, from which r²SCAN relaxed it, with its middle held. A reconstruction may have been missed, and no other thickness was tried."], "values": {"mean_surface_energy_J_per_m2": 1.73, "work_function_eV": [4.52, 4.54], "mean_tensile_surface_stress_averaged_over_directions_N_per_m": 1.9, "outer_atoms_move_out_from_slab_middle_A": [{"In": -0.07}, {"In": -0.18}]}, "structure": {"cell": {"a": 4.518, "c": 6.45}, "sites": [["Zr", "2g", 0, 0.5, 0.2393], ["Ni", "1a", 0, 0, 0], ["Pd", "1c", 0.5, 0.5, 0.5], ["Cu", "1b", 0.5, 0.5, 0], ["Cu", "1d", 0, 0, 0.5], ["In", "2g", 0, 0.5, 0.7555]], "relaxed_in": "r²SCAN", "starting_structure": "a calculated one from the Open Quantum Materials Database", "slab": {"atoms": 24, "thickness_A": 11.1, "surface_cell": {"a": 4.52, "b": 7.87, "gamma": 90.0}}}, "ground_state": {"method": "r²SCAN", "program": "dft", "energy_above_hull_meV_per_atom": 4, "magnetic_order": "none"}, "notes_on_the_results": {"notes": ["The cut breaks 16.9 Zr–In (3.19 to 3.33 Å), 11.2 Cu–In (2.75 to 2.80 Å), 8.4 Ni–Cu (3.19 to 3.23 Å), 8.4 Pd–Cu (3.19 to 3.23 Å), 8.4 Pd–In (2.80 Å), 5.6 Zr–Cu (2.74 to 2.82 Å), 2.8 Ni–In (2.75 Å), 2.8 Zr–Ni (2.74 Å) and 2.8 Zr–Pd (2.82 Å) bonds per nm², for the two new faces together.", "Another cut of this face gives 1.77 J/m², as the mean of its two sides."]}, "run_times": {"this_property": ["The learned potential PET-OMat, first guess at the structure, which DFT may not use (8 atoms): 6 s on 4 vCPUs (Intel Xeon).", "The learned potential PET-OMat, screening and relaxations of candidate slabs, 4 runs (at most 112 atoms): from 16 s (1 face) to 3.0 min (13 faces) on 16 vCPUs, summing to 4.1 min.", "r²SCAN relaxation in a fixed cell, 6 runs (cell with vacuum): from 38 s (16 atoms, 64 k-points, 3 steps) to 90 s (24 atoms, 40 k-points, 5 steps) on 16 vCPUs (Intel Xeon), summing to 6.5 min.", "r²SCAN single point, 8 runs: from 13 s (16 atoms, 891 k-points) to 68 s (24 atoms, 108 k-points, cell with vacuum) on 16 vCPUs, summing to 6.1 min.", "r²SCAN single point, 3 runs (8 atoms): from 62 s (1,584 k-points) to 2.5 min (1,512 k-points) on 4 vCPUs (Intel Xeon), summing to 5.2 min.", "Together these used 4.8 vCPU-hours.", "These runs were for 6 cuts of its faces together."]}}